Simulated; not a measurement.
{"formula": "Nb2W", "space_group": "I4/mmm", "property": "orbital make-up of the electronic states", "method": {"name": "r²SCAN, with Löwdin's projections of the states", "program": "our DFT code", "known_error": "In our tests on 61 crystals, our DFT code and VASP agreed within 0.05 eV on a centre and 1 point on a share nine times in ten, but another choice of orbitals often changes a share by 10 to 60% of itself, and typically moves a centre by 0.1 eV, or by 0.3 for an early metal's d and 0.7 for a metal's p."}, "notes": ["Our DFT code projects the states on free atoms' orbitals, made orthogonal by Löwdin's method, and our own script averages over energy, so counts and shares are approximate.", "A shell's centre is the mean energy of the middle 80% of its filled states, over all its element's atoms, and its marks are the means around their 10% and 90% points. Its count includes its share of the bonds, so a formally empty shell has one too.", "Energies are from the Fermi level, and states are counted down to −17 eV. A shell may have gaps between its marks, so its centre is a mean and needn't be a level. Weight in a distant band can pull a mark far out, and the centre too.", "Densities of states are of both spins, and are converged to about 5%, except beside narrow peaks and in dips. Those at the Fermi level are averaged over about 0.1 eV, so beside a steep edge they take in its tail.", "The rest of the states lies in shells that aren't named, such as most elements' outer s, or in no orbital, as between the atoms. Most metals' empty p shells aren't projected on, so their neighbours' counts and shares take in part of that weight.", "These states are calculated without spin–orbit coupling, which would split W 5d."], "values": {"filled_shells": {"Nb 4d": {"electrons_per_atom": 4.2, "centre_eV": -1.88, "lower_mark_eV": -3.8, "upper_mark_eV": -0.4}, "W 5d": {"electrons_per_atom": 4.9, "centre_eV": -1.97, "lower_mark_eV": -3.7, "upper_mark_eV": -0.4}}, "states_at_the_fermi_level_per_eV_per_atom": 0.99, "mean_states_per_eV_per_atom_in_ranges_from_the_fermi_level": {"−1.5 to 0 eV": 1.32, "−0.3 to 0 eV": 1.19, "0 to 0.3 eV": 0.73, "0 to 1.5 eV": 0.49}, "shares_at_the_fermi_level_percent": {"Nb 4d": 57, "W 5d": 28, "the rest": 15}, "states_at_the_fermi_level_per_eV_per_atom_of_its_element": {"Nb 4d": 0.84, "W 5d": 0.84}}, "structure": {"cell": {"a": 3.238, "c": 9.846}, "sites": [["Nb", "4e", 0, 0, 0.3382], ["W", "2a", 0, 0, 0]], "relaxed_in": "r²SCAN", "starting_structure": "a calculated one from the Alexandria database"}, "ground_state": {"method": "r²SCAN", "program": "our DFT code", "energy_above_hull_meV_per_atom": 14, "magnetic_order": "none"}, "notes_on_the_results": {"notes": ["Within 1.5 eV of the Fermi level the density of states, per eV and atom and averaged over about 0.1 eV, is highest (1.59) at −0.45 eV. It stays above half of that from −2.23 to +0.08 eV. Within 1.5 eV of the Fermi level it is lowest (0.35) at +0.70 eV."]}, "run_times": {"this_property": ["Our DFT code, r²SCAN single point with density of states (3 atoms, 12×12×12 k-mesh, 21×21×21 k-mesh for the density of states): 15 s on 4 vCPUs (AMD EPYC)."]}}